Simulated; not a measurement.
{"title": "Diffusion of Ta through TiSi, by Ti vacancies", "series": ["Guests in TiSi, on the Ti site", "Ta in silicides, on a metal's site"], "method": "Plane-wave PAW DFT in our DFT code, in a neutral periodic cell of the ideal crystal, of fixed size, at 0 K, with no zero-point energy or spin–orbit coupling. The learned potential PET-MAD-S 1.6 proposed starting structures, and gives none of the values. r²SCAN relaxed them with quicker settings: a 2×2×2 k-mesh, a smearing of 0.2 eV, coarser grids, larger cores for a host's late metals, and plane waves that fade out around 390 eV. r²SCAN's energies are single points at those structures, on a 6×6×5 mesh (interpolated from a coarser one) with that cutoff at 390 eV and a search for lower electronic and magnetic states, and are extrapolated from a smearing of 0.1 eV to none. PBEsol, RPBE and optB86b-vdW gave single points on the coarse mesh, with spin only where r²SCAN has moments and with those structures stretched to each one's own lattice, and take r²SCAN's correction for the mesh. Tantalum has 13 valence electrons.", "search": "The potential found 19 forms and tried 47 paths between them. r²SCAN then made 15 relaxations, screened the saddles that could matter by single points, and made 3 climbing-image elastic bands, from bent starts. No saddle's vibrations were calculated. The search allows one vacancy, within 5.8 Å of the guest, and at most one host atom on a wrong site, so it leaves out clusters of vacancies. This is diffusion through the perfect lattice, while in a real film grain boundaries are often much faster.", "definitions": "The migration barrier is the highest saddle of the lowest path found on which the guest can travel without end, over the defect's lowest form. The pair has to travel as a whole, so the vacancy must also get round the guest, or leave it and come back. A binding energy is positive where the two attract. The activation energies are the highest saddle over the lone guest on its site, with and without the cost of making the vacancy, and hold at low temperature while few guests are paired. But where a vacancy costs less than the binding energy, most guests on these sites are paired in equilibrium, so the one with equilibrium vacancies counts from the pair, and equals the migration barrier. Clusters aren't allowed for. A guest that prefers another sort of site has to pay that difference too. A removed host atom goes to a reservoir at either of two limits. Each is where the host meets that pure element (hexagonal close-packed Ti; diamond-cubic Si) or, if that comes first, where the other element's vacancies cost nothing. Each method has its own limits, which are named as in r²SCAN. These are outer bounds, which ignore antisites, the host's other compounds and any that the guest would form. A relaxation volume is by how much the defect would swell the crystal at a fixed shape (which the bulk modulus also assumes), and directions are on the conventional cell's three axes.", "known_errors": "Against measurements, the main method's activation energies with equilibrium vacancies, taken at a pure element's chemical potential or midway between the two and not at these records' narrower limits, were 51% off on average (2.25 eV, and at worst 101% too high, for Mo in MoSi₂) for 10 cases in TiC, ZrC, NbC, NiAl, MoSi₂, TiSi₂, CoSi₂ and TiN, and 9 were too high. That misses our mark for the values. The other functionals erred alike. The cell's size and the search's limits explain a part. The rest, which wasn't tested, is probably that real samples are off stoichiometry, and diffuse by clusters of defects or along boundaries. So diffusion in a real film may be many decades faster. The barrier wasn't checked apart from the other terms. In tests, a final mesh 1.6 times as dense moved 9 barriers by 0.01 eV on average (0.4% of their size, and 0.03 eV at most), and 21 vacancies' formation energies by 0.03 eV on average (1.4% of their size, and 0.13 eV at most). Cells of twice the size moved 14 barriers by 0.09 eV on average (3.0% of their size, and 0.39 eV at most), and 12 vacancies' formation energies by 0.07 eV on average (2.3% of their size, and 0.29 eV at most). VASP in our DFT code's place moved 7 barriers by 0.01 eV on average (0.3% of their size, and 0.02 eV at most), and 4 vacancies' formation energies by 0.01 eV on average (0.3% of their size, and 0.02 eV at most). The search can miss a lower path or form. Of 53 routes that a test searched again, twice as hard and with other potentials, 4 ended with a saddle or a resting form over 0.1 eV lower, and 2 with one that much higher, by up to 23% of the barrier. Binding energies are less sure in proportion. The denser mesh moved 7 of them by 0.03 eV on average (9% of their size, and 0.06 eV at most), and the larger cells moved 10 by 0.04 eV (10%, and 0.14 eV at most).", "host": {"name": "TiSi", "structure": "FeB type", "space_group": "Pnma (62)", "r²SCAN lattice constants, Å": [6.507, 3.631, 4.99], "r²SCAN bulk modulus, GPa": 155, "supercell": "96 sites, at least 11.91 Å from their images", "formation energy, eV per atom": {"r²SCAN": -0.81, "PBEsol": -0.85, "RPBE": -0.74, "optB86b-vdW": -0.77}, "r²SCAN mean Bader charges, e": {"Ti": 1.26, "Si": -1.26}, "r²SCAN chemical potentials, in eV from the pure elements'": {"Ti-rich": {"Ti": 0.0, "Si": -1.61}, "Si-rich": {"Ti": -1.61, "Si": 0.0}}}, "values": {"migration barrier, eV": {"r²SCAN": 4.08, "PBEsol": 4.01, "RPBE": 3.79, "optB86b-vdW": 3.88}, "vacancy's formation energy, eV": {"against pure Ti": {"r²SCAN": 3.43, "PBEsol": 3.44, "RPBE": 3.09, "optB86b-vdW": 3.26}, "Ti-rich": {"r²SCAN": 3.43, "PBEsol": 3.44, "RPBE": 3.09, "optB86b-vdW": 3.26}, "Si-rich": {"r²SCAN": 1.82, "PBEsol": 1.74, "RPBE": 1.61, "optB86b-vdW": 1.71}}, "activation energy with equilibrium vacancies, eV": {"Ti-rich": {"r²SCAN": 7.39, "PBEsol": 7.34, "RPBE": 6.77, "optB86b-vdW": 7.02}, "Si-rich": {"r²SCAN": 5.78, "PBEsol": 5.63, "RPBE": 5.29, "optB86b-vdW": 5.48}}, "binding energy of the lowest pair, eV": {"r²SCAN": 0.12, "PBEsol": 0.11, "RPBE": 0.11, "optB86b-vdW": 0.11}, "activation energy at a fixed concentration of vacancies, eV": {"r²SCAN": 3.96, "PBEsol": 3.89, "RPBE": 3.68, "optB86b-vdW": 3.76}, "r²SCAN binding energy of a pair 4.72 Å apart, partly with the quicker settings, eV": 0.05, "the path's highest hop that moves the guest": {"in which": "the guest moves 3.26 Å", "its top over the lowest pair, eV": {"r²SCAN": 4.08, "PBEsol": 4.01, "RPBE": 3.79, "optB86b-vdW": 3.88}}, "directions": "That barrier is for travel along [0 1 0] or any equivalent. A vacancy that goes further than 5.8 Å from the guest wasn't tried, and might open more directions at that barrier.", "migration barrier in all three dimensions (an upper bound), eV": {"r²SCAN": 4.53, "PBEsol": 4.51, "RPBE": 4.19, "optB86b-vdW": 4.35}, "agreement": "r²SCAN, PBEsol, RPBE and optB86b-vdW put the migration barrier from 3.79 to 4.08 eV, a spread of 7% of r²SCAN's value."}, "rates": {"about": "Each is log₁₀ of a rate in s⁻¹, as ν exp(−E/kT) with that functional's energy. ν is 3.2 THz, the frequency in a sine-shaped well of the limiting hop's r²SCAN height, length and mass. That leaves out the entropy and the number of equivalent hops, which can add two or more decades, and an error of 0.1 eV is 0.75 decades at 400 °C.", "one pair's passages over the highest saddle": {"100 °C": {"r²SCAN": -42.6, "PBEsol": -41.6, "RPBE": -38.7, "optB86b-vdW": -39.8}, "400 °C": {"r²SCAN": -18.1, "PBEsol": -17.5, "RPBE": -15.9, "optB86b-vdW": -16.5}, "800 °C": {"r²SCAN": -6.7, "PBEsol": -6.3, "RPBE": -5.3, "optB86b-vdW": -5.7}}}, "the lowest form, in r²SCAN": {"form": "The guest is on a site of Ti, 0.01 Å from its centre. Empty site: Ti (3.5 Å from the guest).", "guest's nearest atoms' distances, Å": {"Si": [2.57, 2.59, 2.59, 2.63, 2.63, 2.75, 2.76], "Ti": [3.2, 3.2, 3.22, 3.22, 3.23, 3.23]}, "guest's Bader charge, e": 0.89, "guest's Bader volume, Å³": 15.9, "guest's moment, μB": 0.0, "relaxation volume, Å³": -1.9, "atoms around the guest (x y z from it, Å)": "Si -0.87 0.00 -2.42; Si 1.84 -1.83 0.08; Si 1.84 1.83 0.08; Si -1.56 -1.76 1.16; Si -1.56 1.76 1.16; Si -0.91 0.00 2.59; Si 2.40 0.00 -1.36; Ti -2.28 -1.83 -1.30; Ti -2.28 1.83 -1.30; Ti 0.96 -1.80 2.49; Ti 0.97 1.80 2.49; Ti 0.96 -1.81 -2.49; Ti 0.96 1.81 -2.49; Ti 3.24 0.00 1.21"}, "the highest saddle, in r²SCAN": {"on a hop in which": "the guest moves 3.26 Å", "guest's nearest atoms' distances, Å": {"Si": [2.38, 2.39, 2.91, 2.96, 3.07], "Ti": [2.91, 2.97, 3.03]}, "guest's Bader charge, e": 0.71, "guest's Bader volume, Å³": 18.3, "guest's moment, μB": 0.38, "relaxation volume, Å³": 4.8, "atoms around the guest (x y z from it, Å)": "Si 0.45 -0.96 -2.13; Si -0.32 1.12 2.08; Ti -2.06 -0.81 1.88; Si -2.73 -0.72 -0.72; Si -0.08 -2.50 1.60; Ti -1.07 -2.66 -0.75; Ti 2.17 0.95 -1.90; Si 2.86 0.87 0.69; Ti 1.19 2.79 0.70; Si 0.20 2.65 -1.65; Si 0.35 -0.82 3.22; Si -0.24 0.98 -3.27"}, "path": {"about": "Energies here are r²SCAN's with the quicker settings, over form A, which is the lowest with the final ones. These hops can be repeated without end, and each round advances the guest by 1.82 Å along [0 1 0] on average.", "forms": {"A": {"energy, eV": 0.0, "form": "The guest is on a site of Ti, 0.01 Å from its centre. Empty site: Ti (3.5 Å from the guest)."}, "B": {"energy, eV": 0.05, "form": "The guest is on a site of Ti, 0.04 Å from its centre. Empty site: Ti (3.2 Å from the guest)."}}, "hops": [{"from": "A", "to": "B", "in which": "an atom of Ti moves 3.29 Å", "top, eV": 3.65}, {"from": "B", "to": "B", "in which": "the guest moves 3.26 Å", "top, eV": 4.06}, {"from": "B", "to": "A", "in which": "an atom of Ti moves 3.29 Å", "top, eV": 3.65}]}, "run_times": ["r²SCAN relaxation of the perfect supercell, in our DFT code (96 atoms): 67 s on 16 vCPUs (AMD EPYC).", "r²SCAN single points at the full cutoff, on the fine mesh with a search for lower electronic states, and on the coarse mesh, in our DFT code, 7 runs (95 to 96 atoms): 19 to 36 s each on one H100.", "single points in PBEsol, RPBE, optB86b-vdW, in our DFT code, 4 runs (95 to 96 atoms): 11 to 33 s each on one H100.", "relaxations of a reference crystal or molecule in each functional, in our DFT code, 8 runs (1 to 8 atoms): 5 to 53 s each on 8 vCPUs (AMD EPYC).", "a search for forms and paths with the learned potential PET-MAD-S 1.6, which only proposes structures (95 atoms): 575 s on 8 vCPUs (AMD EPYC).", "a stretch of the search for the lowest path, which is many r²SCAN relaxations and elastic bands, in our DFT code (95 atoms): 146 s on one H100.", "a search for single sites' forms with the learned potential PET-MAD-S 1.6, which only proposes structures, 2 runs (95 to 96 atoms): 66 to 288 s each on 4 vCPUs (AMD EPYC, Intel Xeon).", "r²SCAN relaxations of one site, in our DFT code, 2 runs (95 to 96 atoms): 77 to 159 s each on 8 vCPUs (AMD EPYC, AMD EPYC 9755)."]}